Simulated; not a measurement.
{"formula": "Nb3B4", "space_group": "Immm", "property": "phonon-limited electrical resistivity", "method": {"name": "Harmonic phonons and their coupling to the electrons by linear response in r²SCAN, without spin–orbit coupling, and then the Boltzmann equation, whose result our own script scales to the converged plasma energy", "program": "dft", "known_error": "In our tests it gave 0.35 to 1.6 times the measured resistivities of 37 compounds, and typically 0.85 times."}, "notes": ["The mesh of phonons stands for a supercell 13 Å wide. The electrons' smearing of 0.4 eV, with which the phonons were calculated, can hide a weak charge-density wave. For the sums over the Fermi surface, the phonons and their coupling were interpolated onto a much denser mesh.", "The resistivity that is given without an axis is the inverse of the conductivity's mean over directions, the mean free path is a mean too, and the plasma energy a root mean square.", "In our tests on 20 superconductors, λ in r²SCAN was typically 1.5 times the value inferred from experiment."], "structure": {"cell": {"a": 3.145, "b": 3.302, "c": 14.096}, "sites": [["Nb", "2a", 0, 0, 0], ["Nb", "4j", 0.5, 0, 0.185], ["B", "4i", 0, 0, 0.4358], ["B", "4j", 0.5, 0, 0.3678]], "relaxed_in": "r²SCAN", "starting_structure": "a calculated one from the Materials Project"}, "values": {"resistivity_300K_microohm_cm": 9.9, "resistivity_by_axis_300K_microohm_cm": {"a": 8.1, "b": 11, "c": 12}, "resistivity_rise_300K_percent_per_K": 0.46, "resistivity_77K_microohm_cm": 0.66, "resistivity_of_8nm_wire_along_best_of_three_axes_300K_microohm_cm": 19, "current_weighted_mean_free_path_300K_nm": 11, "drude_lifetime_300K_fs": 15, "electronic_thermal_conductivity_by_wiedemann_franz_300K_W_per_m_K": 74, "plasma_energy_eV": 5.8, "plasma_energy_by_axis_eV": {"a": 6.3, "b": 5.7, "c": 5.5}, "root_mean_square_fermi_speed_1e6_m_per_s": 0.71, "states_of_both_spins_at_fermi_level_per_eV_per_atom": 0.27, "electron_phonon_coupling_lambda": 0.35, "transport_electron_phonon_coupling": 0.36, "phonon_energy_below_which_half_of_the_transport_coupling_lies_meV": 30, "phonon_energy_below_which_half_of_the_resistivity_at_77K_lies_meV": 26}, "measured": ["Measured: resistivity 34 μΩ cm (298 K).", "Measured: resistivity 33.5 μΩ cm (300 K)."], "ground_state": {"method": "r²SCAN", "program": "dft", "energy_above_hull_meV_per_atom": 0, "magnetic_order": "none"}, "notes_on_the_results": {"notes": ["In μΩ cm, the resistivity is 1207 times the transport coupling, λ_tr, over the square of the plasma energy in eV, times 0.80 for how fully 300 K excites the phonons, and times 0.97 for the rest: the current favours the states that scatter least, and the bands change within kT of the Fermi level. The rise with temperature and the value at 77 K are by Ziman's formula, which at 77 K lay 10 to 80% above the full Boltzmann equation in our tests.", "The wire is a square one along a, the best of three directions at right angles, whose walls scatter every electron diffusely. Wires in other directions may differ: in our two tests on cubic metals, they gave up to 7% more in NiAl, and about twice as much in ReO₃.", "The mean free path isn't scaled to the converged plasma energy, and its convergence with the mesh for the Fermi surface wasn't checked. With an eighth of the points on the mesh for the Fermi surface, the resistivity comes out 6% higher, and changes by up to 6% along single directions, and the wire's differs by 4%. That is usually mostly the coarser mesh's own error, and no error bar. The full mesh's density of states is within 3% of the converged one. The phonons' own mesh wasn't refined. The phonons were calculated directly at none of the wavevectors that would double the primitive cell, so an instability there could be missed."]}, "run_times": {"this_property": ["r²SCAN single point, 2 runs (7 atoms): 5 s (147 k-points) and 13 s (1,296 k-points) on 4 vCPUs (AMD EPYC).", "r²SCAN relaxation (7 atoms, 512 k-points, 4 steps): 14 s on 4 vCPUs (AMD EPYC).", "r²SCAN DFPT electron–phonon coupling with its ground state, Boltzmann resistivity and Eliashberg equations (7 atoms, 200 k-points, 25-point q-mesh, 5,400-point fine k- and q-mesh): 64 min on 16 vCPUs (AMD EPYC).", "Together these used 17 vCPU-hours."]}}